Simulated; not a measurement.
{"formula": "Ga2TeSe2", "space_group": "I4_1md", "property": "surface energy and band edges", "of": {"face": "(0 0 1)", "terminations": ["Te, with 2 Se at 1.35 Å beneath it as cut", "2 Ga, with 2 Se at 0.26 Å beneath it as cut"]}, "method": {"name": "r²SCAN+rVV10 on a slab", "program": "dft"}, "notes": ["The cut breaks 3.8 Ga–Se (2.41 Å) bonds per nm², for the two new faces together.", "The slab's two sides differ, so its energy and stress are their means, and any pair of numbers is in the order of the terminations.", "The slab is bare and stoichiometric. A learned potential (PET-OMat) chose its cut.", "The values leave out spin–orbit coupling.", "The remaining notes are on the crystal's structure and ground state.", "The gap in r²SCAN+rVV10 is typically 20 to 30% too narrow, by our tests.", "With spin–orbit coupling a gap in r²SCAN+rVV10 is usually too narrow, so it needn't be nearer the real one than the gap without."], "caution": "Some of these results are doubtful; see the notes after them.", "values": {"mean_surface_energy_J_per_m2": null, "ionisation_energy_eV": null, "electron_affinity_eV": null}, "structure": {"cell": {"a": 7.279, "c": 10.672}, "sites": [["Ga", "8b", 0, 0.2252, 0], ["Te", "4a", 0, 0, 0.5994], ["Se", "8b", 0, 0.2497, 0.2256]], "relaxed_in": "r²SCAN+rVV10", "starting_structure": "a calculated one from the Materials Project", "slab": {"atoms": 40, "thickness_A": 21.3, "surface_cell": {"a": 7.28, "b": 7.28, "gamma": 90.0}}}, "ground_state": {"method": "r²SCAN+rVV10", "program": "dft", "energy_above_hull_meV_per_atom": 0, "magnetic_order": "none"}, "notes_on_the_results": {"notes": ["As cut, the slab has an electric field inside, from a polar cut or from charge that passes between its sides, and it wasn't relaxed. Another termination of this face needn't have one. Such a field tilts a slab's levels, and makes its energy depend on its thickness. So its figures are unreliable, and none is given as a value."], "on_the_method": {"known_error": "None applies, since it gives no value."}}, "run_times": {"this_property": ["The learned potential PET-OMat, first guess at the structure, which DFT may not use (10 atoms): 10 s on 4 vCPUs (AMD EPYC).", "The learned potential PET-OMat, screening and relaxations of candidate slabs, 3 runs (at most 128 atoms): from 1.8 min (1 face) to 11 min (12 faces) on 16 vCPUs, summing to 15 min.", "r²SCAN+rVV10 single point, 7 runs: from 24 s (10 atoms, 45 k-points) to 4.4 min (10 atoms, 704 k-points) on 4 vCPUs, summing to 9.6 min.", "r²SCAN+rVV10 single point, 4 runs: from 94 s (80 atoms, 6 k-points, cell with vacuum) to 23 min (80 atoms, 40 k-points, cell with vacuum) on 16 vCPUs, summing to 35 min.", "r²SCAN+rVV10 relaxation in a fixed cell, 6 runs (cell with vacuum): from 2.6 min (60 atoms, 6 k-points, 8 steps) to 7.7 min (80 atoms, 15 k-points, 9 steps) on 16 vCPUs (AMD EPYC), summing to 28 min.", "r²SCAN+rVV10 single point, 12 runs: from 25 s (40 atoms, 9 k-points, cell with vacuum) to 6.3 min (80 atoms, 40 k-points, cell with vacuum) on 16 vCPUs (AMD EPYC), summing to 31 min.", "r²SCAN+rVV10 single point, 3 runs: from 17 s (10 atoms, 45 k-points) to 35 s (20 atoms, 30 k-points) on 4 vCPUs (AMD EPYC), summing to 81 s.", "r²SCAN+rVV10 single point with band energies, 2 runs (cell with vacuum): 73 s (40 atoms, 9 k-points, bands at 20 k-points) and 9.1 min (80 atoms, 40 k-points, bands at 17 k-points) on 16 vCPUs (AMD EPYC).", "r²SCAN+rVV10 single point with band energies (10 atoms, 75 k-points, bands at 1 k-point): 11 s on 4 vCPUs (AMD EPYC).", "HSE06 single point with band energies (10 atoms, 75 k-points, bands at 1 k-point): 30 s on 16 vCPUs (AMD EPYC).", "HSE06 single point, 3 runs (cell with vacuum): from 52 s (30 atoms, 4 k-points) to 12 min (60 atoms, 6 k-points) on 16 vCPUs (AMD EPYC), summing to 25 min.", "r²SCAN+rVV10 relaxation in a fixed cell (30 atoms, 9 k-points, cell with vacuum, 5 steps): 1.9 min on 4 vCPUs (AMD EPYC 9R45).", "r²SCAN+rVV10 relaxation in a fixed cell (40 atoms, 9 k-points, cell with vacuum, 6 steps): 51 s on 16 vCPUs (AMD EPYC).", "r²SCAN+rVV10 single point with band energies (10 atoms, 3×3×3 k-mesh, bands at 1 k-point): 5 s on 4 vCPUs (AMD EPYC 9R45).", "Together these used 39 vCPU-hours.", "These runs were for 5 cuts of its faces together."]}}